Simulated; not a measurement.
{"formula": "YbBeH4", "space_group": "C2/c", "property": "electric field gradients and quadrupole couplings", "method": {"name": "r²SCAN", "program": "dft", "known_error": "In our tests on 74 crystals, 83 quadrupole couplings of various elements lay typically 10% from the measured ones, and within 25% four times in five, though small ones can be far off."}, "notes": ["The gradients are for atoms at rest. Vzz is the tensor's principal value of largest size. A coupling is the size of eQVzz/h, for the isotope's tabulated quadrupole moment Q (Stone, IAEA, INDC(NDS)-0833, 2021). A site's number counts its element's sites in the structure's order.", "Spin–orbit coupling is left out, which can move the gradients at and beside Yb. In our tests it moved some heavy elements' by next to nothing, and Bi's in Bi₂Se₃ by over half.", "Our tests had no ²H.", "The remaining notes are on the crystal's structure and ground state.", "r²SCAN binds trivalent Yb too weakly, by about 0.6 eV for each Yb atom beyond its usual error, and divalent YbCl₂ by 0.4, in our tests against measurement."], "caution": "Some of these results are doubtful; see the notes after them.", "values": {"sites": {"Yb": {"Vzz_1e21_V_per_m2": null}, "Be": {"Vzz_1e21_V_per_m2": -0.28, "asymmetry": 0.89, "Vzz_axis": "at 36° to the line to its nearest atom, an H", "isotope": "9Be", "quadrupole_coupling_size_MHz": 0.352, "highest_NQR_line_MHz": 0.198}, "H1": {"Vzz_1e21_V_per_m2": 0.59, "asymmetry": 0.15, "isotope": "2H", "quadrupole_coupling_size_MHz": 0.041, "highest_NQR_line_MHz": 0.032}, "H2": {"Vzz_1e21_V_per_m2": 1.0, "asymmetry": 0.62, "isotope": "2H", "quadrupole_coupling_size_MHz": 0.069, "highest_NQR_line_MHz": 0.062}}}, "structure": {"cell": {"a": 4.092, "b": 11.081, "c": 4.744, "beta": 98.64}, "sites": [["Yb", "4e", 0, 0.133, 0.25], ["Be", "4e", 0, 0.3965, 0.25], ["H", "8f", 0.0297, 0.3167, 0.0098], ["H", "8f", 0.22, 0.0363, 0.6397]], "relaxed_in": "r²SCAN", "starting_structure": "a guess, made by putting other elements into another crystal's structure, and relaxing or resizing it with learned potentials"}, "ground_state": {"method": "r²SCAN", "program": "dft", "energy_above_hull_meV_per_atom": 0, "magnetic_order": "none"}, "notes_on_the_results": {"notes": ["In 10²¹ V/m², Vzz comes out as +11.6 (asymmetry 0.31) at Yb. That isn't given as a value, since the f shell may be partly filled, and this calculation can't be relied on for which of its orbitals are filled.", "At H1 and H2, a coarser mesh of k-points may change the gradient by up to a quarter, or by 0.04 × 10²¹ V/m² where it is small.", "Where the asymmetry is near 1, Vzz's sign and axis say little.", "The remaining notes are on the crystal's structure and ground state.", "r²SCAN puts ytterbium's filled 4f states too high, which often closes a gap. In that functional the crystal's electrons nearly fill whole bands, so the real one may well be a semiconductor.", "Spin–orbit coupling takes the ground state's density of states at the Fermi level from 0.10 to 1.21 per eV per atom. So large a change may come from a sharp peak, and is then unreliable."]}, "run_times": {"this_property": ["r²SCAN single point with electric field gradients, 2 runs (12 atoms): 6 s (864 k-points) and 20 s (1,920 k-points) on 16 vCPUs."]}}